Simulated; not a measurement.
{"formula": "Ba2Tb2Co4O11", "space_group": "P2", "property": "magnetic ground state among collinear orders", "method": {"name": "r²SCAN+U (U = 2.3 eV on Co)", "program": "our DFT code", "known_error": "On oxides and halides with a U in our tests, it told rightly whether a magnet has a net moment or is an antiferromagnet in 158 of 184, missed measured ordered moments by 0.3 μB on average, and gave an order to 10 of 11 that really have none. Its competing phases and elements may have used any of our builds. Put on one zero, their energies agreed within 0.13 meV per atom in nine of ten, but about one magnetic run in fifty ended in another state."}, "notes": ["The moments are spins alone, and a site's is that within a sphere whose radius is about 0.4 of its atom's shortest bond.", "A label such as Co2 counts that element's sites, in the structure's order.", "Moments that are too large can reverse the polarisation's sign, as they do in iron.", "Tb is calculated as trivalent, with its 4f electrons held in the core, so their moment and levels are left out. Its PAW file is pslibrary's, regenerated with an added f projector that was set by agreement with VASP.", "With a U, an order of the d orbitals can distort a crystal far more than it really does."], "caution": "Some of these results are doubtful; see the notes after them.", "structure": {"cell": {"a": 7.566, "b": 3.828, "c": 15.737, "beta": 90.6}, "sites": [["Ba", "2e", 0.0029, 0, 0.373], ["Ba", "2e", 0.0049, 0.9975, 0.1256], ["Tb", "2e", 0.4929, 0.9995, 0.387], ["Tb", "2e", 0.4976, 0.9978, 0.8859], ["Co", "2e", 0.2522, 0.4996, 0.5011], ["Co", "2e", 0.253, 0.4967, 0.0002], ["Co", "2e", 0.2557, 0.4984, 0.7497], ["Co", "2e", 0.2699, 0.4938, 0.25], ["O", "1a", 0, 0.4995, 0], ["O", "1b", 0, 0.5022, 0.5], ["O", "1c", 0.5, 0.4938, 0], ["O", "1d", 0.5, 0.4992, 0.5], ["O", "2e", 0.0038, 0.5025, 0.7506], ["O", "2e", 0.2756, 0.9968, 0.9988], ["O", "2e", 0.2757, 0.9992, 0.5016], ["O", "2e", 0.292, 0.4945, 0.3689], ["O", "2e", 0.2973, 0.497, 0.8664], ["O", "2e", 0.3038, 0.9985, 0.7532], ["O", "2e", 0.3047, 0.4975, 0.1334], ["O", "2e", 0.3133, 0.4989, 0.6371], ["O", "2e", 0.3223, 0.9995, 0.2515]], "relaxed_in": "r²SCAN+U (U = 2.3 eV on Co)", "starting_structure": "a measured one from the Crystallography Open Database"}, "values": {"magnetic_order_without_4f_moments": "ferrimagnetic", "kind_of_order_is_decided_in_this_method": true, "net_moment_without_4f_moments_μB_per_formula_unit": 1.19, "magnetisation_without_4f_moments_T": 0.061, "site_moments_without_4f_moments_μB": {"Co2": 2.03, "Co1": -2.04, "Co3": 2.52, "Co4": -1.91, "O5": 0.18, "O3": -0.07, "O4": 0.07, "O6": -0.06, "O7": 0.06, "O10": 0.05, "O13": 0.06, "O9": 0.05, "O8": 0.04, "O12": 0.13}, "spin_polarisation_at_fermi_level_percent_without_4f_moments": -6, "list_of_orders": [{"order": "the ground state's order (spins opposed in all of the Co–Co pairs at 3.59 Å, none at 3.74 Å, none at 3.83 Å, all at 3.92 Å, none at 3.95 Å and all at 3.98 Å)", "energy_meV_per_magnetic_atom": -26}, {"order": "spins opposed in all of the Co–Co pairs at 3.59 Å, none at 3.74 Å, 1/5 at 3.83 Å, all at 3.92 Å, none at 3.95 Å and none at 3.98 Å", "energy_meV_per_magnetic_atom": -14.9}, {"order": "spins opposed in none of the Co–Co pairs at 3.59 Å, none at 3.74 Å, none at 3.83 Å, all at 3.92 Å, all at 3.95 Å and none at 3.98 Å", "energy_meV_per_magnetic_atom": -9.3}, {"order": "parallel spins", "energy_meV_per_magnetic_atom": 0}, {"order": "spins opposed in all of the Co–Co pairs at 3.59 Å, all at 3.74 Å, all at 3.83 Å, all at 3.92 Å, all at 3.95 Å and all at 3.98 Å", "energy_meV_per_magnetic_atom": 88}]}, "ground_state": {"method": "r²SCAN+U", "program": "our DFT code", "energy_above_hull_meV_per_atom": 63}, "notes_on_the_results": {"notes": ["By their coarse meshes of k-points, the list's energies can be several meV off.", "The polarisation is averaged over about 0.1 eV, and is negative since it favours the minority spin.", "The crystal's structure is within 0.1 Å of space group P2/m.", "The crystal's relaxation began in space group Pmmm with 19 atoms in the primitive cell, and didn't keep that symmetry.", "Spins are opposed in all of the Co3–Co4 pairs at 3.59 Å and in none of the Co2–Co2 pairs at 3.74 Å. The pairs that O bridges at over 140° are Co–O–Co at 3.74 Å (179 to 180°) and 3.83 Å (157 to 179°), all parallel; Co–O–Co at 3.91 Å (154°) and 3.98 Å (178°), all opposed; and Co–O–Co at 3.94 Å (161 to 167°), 1/3 opposed.", "This is the lowest state found from 44 collinear starts. The list's distances and energies, per Co, are from rougher runs with fewer k-points, on one structure close to the final one. With the two compared states relaxed and with the full k-points, this state lies 46 meV per Co below parallel spins. The list leaves out further states, from +2.3 up.", "The electrons with a U may settle in several states, and this is the lowest that a search found in this cell. The orbitals with a U have less symmetry than the starting structure, and the atoms were free to follow. A run that starts from free atoms' orbitals, with high parallel spins, ends instead in another metallic state. That lies 9 meV per atom above the lowest state that a search of the orbitals finds, with both on a starting guess that a learned potential had relaxed and DFT hadn't.", "The crystal comes out as a metal with its U, which suits insulators: a U favours moments, and an order of charges or orbitals that would open a gap can be missed."]}}